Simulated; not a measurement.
{"formula": "GeS", "space_group": "P4/nmm", "property": "large polarons", "method": {"name": "r²SCAN+rVV10, by Fröhlich's model and Feynman's solution of it, from the band masses, the Born charges and the vibrations at Γ, with the response to a field in r²SCAN", "program": "dft", "known_error": "In our tests on six simple semiconductors and halides, the electrons' coupling lay within 20% of the value that follows from measurements in five (listed by Devreese, arXiv:cond-mat/0004497) and was half of it in CuCl (whose measured phonon we took from memory), and holes, edges of d or f bands and compounds of Pb, Bi or Po weren't tested."}, "caution": "Some of these results are doubtful; see the notes after them.", "structure": {"origin_choice": 2, "cell": {"a": 3.836, "c": 5.617}, "sites": [["Ge", "2c", 0.25, 0.25, 0.2139], ["S", "2c", 0.25, 0.25, 0.7858]], "relaxed_in": "r²SCAN+rVV10", "starting_structure": "a guess, made by putting other elements into another crystal's structure, and relaxing or resizing it with learned potentials"}, "values": {"electron_frohlich_coupling": null, "electron_polaron_binding_meV": null, "electron_polaron_mass_m_e": null, "hole_frohlich_coupling": null, "hole_polaron_binding_meV": null, "hole_polaron_mass_m_e": null, "mean_longitudinal_polar_phonon_meV": null}, "ground_state": {"method": "r²SCAN+rVV10", "program": "dft", "energy_above_hull_meV_per_atom": 110, "magnetic_order": "none"}, "notes_on_the_results": {"notes": ["A vibration at Γ is imaginary, at 140i cm⁻¹, so the crystal would distort. That vibration's kinetic energy is 69% S and 31% Ge. The model can't be solved with that vibration. ε∞, which doesn't depend on the vibrations, is 22.50.", "The remaining notes are on the crystal's structure and ground state.", "Another structure of this formula, a measured one (COD 2107064) in space group Pnma, lies 90 meV per atom below the crystal.", "At its size, the gap in r²SCAN+rVV10 is typically 20 to 40% too narrow, by our tests, and can be under half the real one."]}, "run_times": {"this_property": ["r²SCAN+rVV10 finite-difference Γ-point phonons with their ground state (4 atoms, 256 k-points): 9 s on 16 vCPUs (AMD EPYC).", "r²SCAN DFPT permittivity and Born charges with their ground state (4 atoms, 256 k-points, 1,372-point k-mesh for the density and further k-points of its own for the field's response): 2.5 min on 4 vCPUs (AMD EPYC).", "r²SCAN+rVV10 single point with band energies, 10 runs (4 atoms, 256 k-points): from 5 s (bands at 10 k-points) to 12 s (bands at 197 k-points) on 4 vCPUs (AMD EPYC), summing to 70 s.", "Together these used 17 vCPU-minutes."]}}